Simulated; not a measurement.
{"formula": "CeCoF6", "space_group": "R-3m", "property": "band gap", "method": {"name": "HSE06, without phonons or spin–orbit coupling", "program": "dft", "known_error": "In our tests on 44 magnetic insulators of 3d metals, HSE06 missed the measured gap, mostly an edge of absorption, by 0.7 eV on average, and was usually too wide."}, "notes": ["Whether the gap is direct is judged in the zone of the magnetic cell, which is twice as large as the crystal's primitive cell and folds its bands.", "The remaining notes are on the crystal's structure and ground state.", "r²SCAN+U can choose the wrong magnetic order, or give one to a crystal that really has none.", "With a U, an order of the d orbitals can distort a crystal far more than it really does."], "caution": "The crystal's structure or ground state is in some doubt; see the notes after the results.", "structure": {"cell": {"a": 5.952, "c": 14.375}, "sites": [["Ce", "3a", 0, 0, 0], ["Co", "3b", 0, 0, 0.5], ["F", "18h", 0.1613, 0.8387, 0.5797]], "relaxed_in": "r²SCAN+U (U = 1 eV on Ce and 2.3 eV on Co)", "starting_structure": "a calculated one from the Alexandria database"}, "values": {"band_gap_eV": 2.07, "gap_type": "direct", "least_direct_gap_eV": 2.07, "sizes_of_the_largest_moments_within_atomic_spheres_μB": {"Co": 2.65}}, "ground_state": {"method": "r²SCAN+U", "program": "dft", "energy_above_hull_meV_per_atom": 48, "band_gap_eV": 1.08, "magnetic_order": "antiferromagnetic", "kind_of_order_is_decided_in_this_method": false}, "notes_on_the_results": {"notes": ["HSE06 was started in more than one way, since it can stay in whichever state of an open shell it begins with.", "The run that is given began from a filling of the orbitals that a search in PBEsol+U had found, with a U on the d or f orbitals in its semilocal first stage alone.", "It ends 1.5 meV per atom below the state that HSE06 reaches from r²SCAN+U's moments alone, on the same structure.", "Another state of the electrons lies only 1.5 meV per atom above this one in HSE06, and has a gap of about 2.0 eV, so the result hangs on a very small difference in energy.", "The remaining notes are on the crystal's structure and ground state.", "The crystal's structure is within 0.1 Å of space group Fm-3m.", "The crystal's relaxation began in space group Fm-3m with 8 atoms in the primitive cell, and didn't keep that symmetry.", "The magnetic order is undecided, since the lowest states are too close to rank with confidence.", "The gap depends on the order: in r²SCAN+U and on the same k-points, another state, with a net moment of 3.0 μB per formula unit, has a gap that is 0.06 eV narrower."]}, "run_times": {"this_property": ["HSE06 single point with band energies, with its SCF unconverged (16 atoms, 24 k-points, bands at 4 k-points, spin-polarised): 43 s on 16 vCPUs (AMD EPYC).", "HSE06 single point with band energies, 2 runs (16 atoms, 24 k-points, bands at 4 k-points, spin-polarised): 3.5 to 8.7 min each on 16 vCPUs (Intel Xeon).", "PBEsol+U single point (16 atoms, 8 k-points, spin-polarised): 71 s on 4 vCPUs (Intel Xeon).", "PBEsol+U single point (16 atoms, 8 k-points, spin-polarised): 23 s on 16 vCPUs (Intel Xeon).", "PBEsol+U search for the lowest filling of the orbitals (16 atoms, 8 k-points, spin-polarised, light settings): 96 s on 4 vCPUs (Intel Xeon).", "Together these used 3.7 vCPU-hours."]}}